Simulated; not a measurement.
{"formula": "Ti5WSn2", "space_group": "I4/mmm", "property": "plasma frequency and Fermi velocity", "method": {"name": "r²SCAN", "program": "The DFT code and BoltzTraP2 26.3.1", "known_error": "In our tests on 28 metals, its plasma frequencies missed the measured ones by 13% in the median and were mostly too high, most of all in the magnets Fe and FeSn, at 1.7 and 2.6 times the measured."}, "notes": ["BoltzTraP2 interpolated the bands from 338 irreducible k-points. The sums over the Fermi surface are at 300 K, without spin–orbit coupling. The plasma frequency is Drude's, unscreened. All electrons are taken to have one mean free path λ, which isn't calculated. Correlations that make electrons heavier are left out.", "These are the figures of the magnetic order that is given, and can change much with that order."], "caution": "The crystal's structure or ground state is in some doubt; see the notes after the results.", "values": {"plasma_frequency_eV": 3.06, "rms_fermi_velocity_1e5_m_per_s": 2.77, "resistivity_times_mean_free_path_1e-16_ohm_m2": 15.8, "lowest_plasma_frequency_eV": 3.05, "highest_plasma_frequency_eV": 3.06, "resistivity_times_mean_free_path_along_best_axis_1e-16_ohm_m2": 14.0, "resistivity_times_mean_free_path_along_worst_axis_1e-16_ohm_m2": 16.8, "spin_polarisation_of_current_percent": 13}, "structure": {"cell": {"a": 4.797, "c": 12.205}, "sites": [["Ti", "2a", 0, 0, 0], ["Ti", "8g", 0, 0.5, 0.1158], ["W", "2b", 0, 0, 0.5], ["Sn", "4e", 0, 0, 0.2498]], "relaxed_in": "r²SCAN", "starting_structure": "a calculated one from the Alexandria database"}, "ground_state": {"method": "r²SCAN", "program": "dft", "energy_above_hull_meV_per_atom": 67, "magnetic_order": "ferromagnetic", "kind_of_order_is_decided_in_this_method": false}, "notes_on_the_results": {"notes": ["The plasma frequency is 3.06 eV in the ab plane and 3.05 along c, with a root mean square of 3.06.", "The resistivity times λ is 16.8 × 10⁻¹⁶ Ω m² in the ab plane and 14.0 along c, with a harmonic mean of 15.8.", "The mean plasma frequency is 2.30 eV for the majority spin and 2.01 eV for the minority spin, which add in squares. In these sums the two spins have 0.37 and 0.45 states per eV and atom, with root-mean-square velocities of 3.11 and 2.45 × 10⁵ m/s. With one relaxation time, the current's spin polarisation is 13%, in favour of the majority spin.", "The remaining notes are on the crystal's structure and ground state.", "The magnetic order is undecided, since the lowest states are too close to rank with confidence. DFT often gives a metal weak moments that the real one lacks, so this one's may not be real."]}, "run_times": {"this_property": ["r²SCAN single point with band energies, 5 runs (8 atoms, 800 k-points, spin-polarised): from 16 s (bands at 153 k-points) to 28 s (bands at 320 k-points) on 16 vCPUs (AMD EPYC), summing to 1.9 min.", "BoltzTraP2, band interpolation and Boltzmann transport, 3 runs (8 atoms, 16 bands): from 5 s (60 irreducible k-points) to 6 s (338 irreducible k-points) on 4 vCPUs (Intel Xeon), summing to 16 s.", "Together these used 31 vCPU-minutes."]}}